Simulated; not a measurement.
{"formula": "FeCo14Ni", "space_group": "Amm2", "property": "orbital make-up of the electronic states", "method": {"name": "r²SCAN, with Löwdin's projections of the states", "program": "our DFT code", "known_error": "In our tests on 61 crystals, our DFT code and VASP agreed within 0.05 eV on a centre and 1 point on a share nine times in ten, but another choice of orbitals often changes a share by 10 to 60% of itself, and typically moves a centre by 0.1 eV, or by 0.3 for an early metal's d and 0.7 for a metal's p."}, "notes": ["Our DFT code projects the states on free atoms' orbitals, made orthogonal by Löwdin's method, and our own script averages over energy, so counts and shares are approximate.", "A shell's centre is the mean energy of the middle 80% of its filled states, over all its element's atoms, and its marks are the means around their 10% and 90% points. Its count includes its share of the bonds, so a formally empty shell has one too.", "Energies are from the Fermi level, and states are counted down to −12 eV. A shell may have gaps between its marks, so its centre is a mean and needn't be a level. Weight in a distant band can pull a mark far out, and the centre too.", "Densities of states are of both spins, and are converged to about 5%, except beside narrow peaks and in dips. Those at the Fermi level are averaged over about 0.1 eV, so beside a steep edge they take in its tail.", "The rest of the states lies in shells that aren't named, such as most elements' outer s, or in no orbital, as between the atoms. Most metals' empty p shells aren't projected on, so their neighbours' counts and shares take in part of that weight.", "The remaining notes are on the crystal's structure and ground state.", "r²SCAN puts the magnetic metals Cr, Fe and Co too low in energy beside many of their compounds, so one that has been made can seem unstable, most of all where that element is among its competing phases.", "r²SCAN can give a metal moments that are too large, or that the real one lacks, and can choose the wrong order."], "values": {"filled_shells": {"Fe 3d": {"electrons_per_atom": 6.7, "centre_eV": -3.18, "lower_mark_eV": -5.3, "upper_mark_eV": -1.1}, "Co 3d": {"electrons_per_atom": 7.8, "centre_eV": -2.8, "lower_mark_eV": -5.0, "upper_mark_eV": -0.9}, "Ni 3d": {"electrons_per_atom": 8.8, "centre_eV": -2.48, "lower_mark_eV": -4.5, "upper_mark_eV": -1.0}}, "states_at_the_fermi_level_per_eV_per_atom": 0.59, "mean_states_per_eV_per_atom_in_ranges_from_the_fermi_level": {"−1.5 to 0 eV": 1.14, "−0.3 to 0 eV": 0.7, "0 to 0.3 eV": 0.67, "0 to 1.5 eV": 1.1}, "shares_at_the_fermi_level_percent": {"Co 3d": 76, "Ni 3d": 4, "Fe 3d": 3, "the rest": 17}, "states_at_the_fermi_level_per_eV_per_atom_of_its_element": {"Fe 3d": 0.29, "Co 3d": 0.51, "Ni 3d": 0.38}}, "structure": {"cell": {"a": 8.103, "b": 4.955, "c": 8.589}, "sites": [["Fe", "2a", 0, 0, 0], ["Co", "2b", 0.5, 0, 0.1672], ["Co", "2b", 0.5, 0, 0.6679], ["Co", "4c", 0.2434, 0, 0.3345], ["Co", "4c", 0.2568, 0, 0.8336], ["Co", "4d", 0, 0.2498, 0.2498], ["Co", "4e", 0.5, 0.2495, 0.9173], ["Co", "8f", 0.2521, 0.2452, 0.585], ["Ni", "2a", 0, 0, 0.5013]], "relaxed_in": "r²SCAN", "starting_structure": "a calculated one from the Alexandria database"}, "ground_state": {"method": "r²SCAN", "program": "our DFT code", "energy_above_hull_meV_per_atom": 39, "magnetic_order": "ferromagnetic"}, "notes_on_the_results": {"notes": ["Within 1.5 eV of the Fermi level the density of states, per eV and atom and averaged over about 0.1 eV, is highest (2.36) at the lower end of that range. Within 1.5 eV of the Fermi level it is lowest (0.59) at the Fermi level."]}, "run_times": {"this_property": ["Our DFT code, r²SCAN single point with density of states (16 atoms, 320 k-points, 1,800-point k-mesh for the density of states, spin-polarised): 3.9 min on 16 vCPUs (AMD EPYC)."]}}